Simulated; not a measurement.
{"formula": "Na2Cr(CO3)(PO4)", "space_group": "P2_1/m", "property": "relaxed structure and formation energy", "method": {"name": "r²SCAN+U (U = 1 eV on Cr)", "program": "dft", "known_error": "On oxides and halides with a U in our tests, it missed measured formation enthalpies by 0.03 eV per atom and volumes by 1% on average. Its competing phases and elements may have used any of our builds. Put on one zero, their energies agreed within 0.13 meV per atom in nine of ten, but about one magnetic run in fifty ended in another state."}, "notes": ["A learned potential took the relaxation's first steps, and DFT finished it. No distortion of lower symmetry was looked for, except any that an order of spins or orbitals brings, so the crystal may be unstable against one.", "The hull is built from a list of measured and predicted phases of these elements, in the same method. Most of those were relaxed by a learned potential and then loosely by DFT, which in a few left the potential's cell as it was.", "The energies of the metals with a U, and of O₂, F₂ and Cl₂, each have a shift that is fitted to measured formation enthalpies.", "A label such as O1 counts that element's sites, in the structure's order.", "The formation energy is relative to bcc Na, Cr's fitted energy, graphite, black P (measured enthalpies usually start from red P or else from white P, which lies higher) and O₂'s fitted energy.", "Our list of phases has no other structure of this formula, so none was compared.", "The relaxed crystal is itself among the listed phases, one from the Materials Project.", "Its gap is called direct or indirect in the zone of the magnetic cell, which is twice as large as the crystal's primitive cell and folds its bands.", "In our tests on oxides, the gap in r²SCAN with a U missed measured ones by 0.5 eV on average, and was about as often too wide as too narrow.", "r²SCAN+U can choose the wrong magnetic order, or give one to a crystal that really has none."], "structure": {"cell": {"a": 5.14, "b": 6.442, "c": 8.869, "beta": 91.45}, "sites": [["Na", "4f", 0.2376, 0.01, 0.2663], ["Cr", "2e", 0.2128, 0.25, 0.8501], ["C", "2e", 0.2809, 0.25, 0.5818], ["P", "2e", 0.7146, 0.25, 0.0757], ["O", "2e", 0.0525, 0.25, 0.6428], ["O", "2e", 0.3176, 0.25, 0.4445], ["O", "2e", 0.4146, 0.25, 0.0481], ["O", "2e", 0.4695, 0.25, 0.6846], ["O", "2e", 0.8488, 0.25, 0.9224], ["O", "4f", 0.2036, 0.558, 0.8325]], "relaxed_in": "r²SCAN+U (U = 1 eV on Cr)", "before_relaxation": {"source": "a calculated one from the Materials Project", "space_group": "P2_1/m", "cell": {"a": 5.241, "b": 6.539, "c": 9.015, "beta": 91.78}, "sites": [["Na", "4f", 0.2388, 0.0088, 0.2673], ["Cr", "2e", 0.2138, 0.25, 0.8514], ["C", "2e", 0.2757, 0.25, 0.582], ["P", "2e", 0.717, 0.25, 0.0751], ["O", "2e", 0.0507, 0.25, 0.6435], ["O", "2e", 0.3088, 0.25, 0.4454], ["O", "2e", 0.42, 0.25, 0.0469], ["O", "2e", 0.4654, 0.25, 0.6833], ["O", "2e", 0.8502, 0.25, 0.9233], ["O", "4f", 0.2026, 0.5592, 0.8332]]}}, "values": {"formation_energy_eV_per_atom": -2.263, "energy_above_hull_meV_per_atom": 4, "band_gap_eV": 3.71, "gap_is_direct": true, "least_direct_gap_eV": 3.71, "density_g_per_cm3": 2.86, "volume_Å3_per_atom": 12.23, "magnetic_order": "antiferromagnetic", "kind_of_order_is_decided_in_this_method": true, "net_moment_μB_per_formula_unit": 0.0, "dimensions_of_bonding": 3, "is_polar": false, "nearest_neighbours_Å": {"C–O": 1.24, "P–O": 1.53, "Cr–O": 1.99, "Na–O": 2.24}, "neighbours": {"Na": "6 O at 2.24 to 2.66 Å [1 more O at 3.04 Å]", "Cr": "6 O (3 at 1.99, 2 at 2.00 and 1 at 2.02 Å) [CrO₆ octahedron, angles 66 to 108°]", "C": "3 O (1 at 1.24 and 2 at 1.31 Å)", "P": "4 O (2 at 1.53, 1 at 1.54 and 1 at 1.56 Å)", "O1 and O4": "1 C at 1.31 Å, 1 Cr at 2.00 Å (C–O–Cr 91 to 92°) and 2 Na at 2.29 to 2.40 Å", "O2": "1 C at 1.24 Å and 2 Na at 2.24 Å", "O3 and O5": "1 P at 1.54 to 1.56 Å, 1 Cr at 1.99 to 2.02 Å (P–O–Cr 129 to 137°) and 2 Na at 2.40 to 2.66 Å", "O6": "1 P at 1.53 Å, 1 Cr at 1.99 Å (P–O–Cr 139°) and 1 Na at 2.43 Å"}, "shortest_distances_of_other_pairs_Å": {"Na–Cr": 3.02, "Na–Na": 3.09}, "lowest_mixture_of_other_formulas": [{"formula": "Na3Cr(PO4)2", "space_group": "C2/m", "share_of_atoms": 0.583, "formation_energy_eV_per_atom": -2.515, "structure_is_by_analogy": true}, {"formula": "NaCr(CO3)2", "space_group": "R-3", "share_of_atoms": 0.417, "formation_energy_eV_per_atom": -1.92, "structure_is_from": "Alexandria"}], "energy_above_that_mixture_meV_per_atom": 4}, "notes_on_the_results": {"notes": ["Through its 6 O, Na shares faces with 1 Na and 1 Cr, an edge with 1 Na, and corners with 2 Cr, 3 C and 3 P. Through its 6 O, Cr shares faces with 2 Na, an edge with 1 C, and corners with 4 Na and 4 P. Through its 3 O, C shares an edge with 1 Cr, and corners with 6 Na. Through its 4 O, P shares corners with 6 Na and 4 Cr.", "Occupations of the d shells' natural orbitals, out of 1 for each spin, with U = 1 eV on Cr: Cr, majority 0.98 × 3, 0.31, 0.28 and minority 0.23, 0.22, 0.09, 0.08, 0.06."]}, "run_times": {"relaxation_and_ground_state": ["The learned potential PET-OMat, first guess at the structure, which DFT may not use (24 atoms): 16 s on 4 vCPUs (AMD EPYC).", "r²SCAN+U single point, 15 runs (spin-polarised): from 7 s (24 atoms, 40 k-points, light settings) to 37 s (48 atoms, 72 k-points) on 16 vCPUs, summing to 3.3 min.", "r²SCAN+U single point, 4 runs (24 atoms, 36 k-points, light settings): from 10 s to 22 s (spin-polarised) on 4 vCPUs (AMD EPYC), summing to 64 s.", "r²SCAN+U relaxation (24 atoms, 36 k-points, spin-polarised, 7 steps): 14 s on 16 vCPUs (AMD EPYC).", "r²SCAN+U single point with band energies, 2 runs (48 atoms, 72 k-points, spin-polarised): 74 s (bands at 81 k-points) and 2.9 min (bands at 67 k-points) on 16 vCPUs (Intel Xeon).", "Together these used 2.1 vCPU-hours."]}}